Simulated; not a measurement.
{"material": "amorphous Sc₀.₉Al₀.₁O₁.₅ on GaN", "family": "amorphous insulators on GaN and silicon carbide", "design": {"channel": "GaN", "host": "Sc", "guest": "Al", "share": 0.1, "nitrogen": 0}, "what": "one periodic stack of amorphous Sc₀.₉Al₀.₁O₁.₅ and GaN(0001), with two interfaces", "formula": "Al5Ga120Sc41H18N120O78", "method": "Quenched from the melt with the learned potential PET-MAD, and partly relaxed in r²SCAN with the channel's inner planes held. The barriers use this stack's line-up, HSE06 edges for the channel, and dielectric-dependent PBE0 edges for the vibrating glass. The channel is two mirrored halves, whose backs are capped with hydrogen and face each other across a gap.", "check_against_measurements": {"summary": "Barriers for holes were compared with 18 photoemission values from three groups, mostly of simple oxides on GaN. A change of insulator within one group's values was 0.63 eV off, against 1.03 eV for predicting no change, but among the metal oxides alone it was hardly better than predicting no change. Barriers for electrons failed the same check (1.6 eV off, no better than no change), and oxynitrides, the interface's own dipole and the other properties are unchecked.", "properties": {"barrier for holes": {"bar": "missed, with an error in a change of 0.63 eV, where 0.5 was allowed and predicting no change gives 1.03", "least_change_taken_as_resolved": "0.65 eV"}}, "failed": {"barrier for electrons": "an error in a change of 1.63 eV, against a bar of 0.50 and 1.60 for predicting no change"}}, "known_limit": "Against 12 measured cases on GaN and SiC, ten of this method's conduction edges were within about 0.8 eV, as often high as low. MgO's was about 3 eV too low, and that of an oxide of Al and Ti 1.5 eV too high. So a change in the barrier for electrons between insulators was no better than predicting none.", "caveats": ["By our own rule, a cell is partly crystallised if its cations' strongest Bragg peak is over half a perfect crystal's. Glassy ones have 0.15 to 0.4 of it, and some lie between.", "The hybrid's gaps of these glasses can miss those of real films by about 2 eV either way. Silica's is 9.9 eV against a measured 8.9 (Afanas'ev and Stesmans, 2000), and MgO's barriers on GaN are 2.3 eV for holes and 0.1 for electrons, against a measured 1.2 and 2.8 (Supardan and colleagues, 2019)."], "quench_ps": 13.8, "partly_crystallised": false, "strongest_bragg_peak_of_the_cations": 0.379, "barriers_ev": {"electrons": 1.897, "holes": 0.907}, "r2scan_gap_at_one_k_point_ev": 2.419, "largest_force_left_ev_angstrom": 0.089, "structure_from_learned_potential": {"lattice_angstrom": [[9.567, 5.524, 0.0], [-9.567, 5.524, 0.0], [0.0, 0.0, 46.342]], "sites_fractional": [["Ga", 0.9992, 0.4981, 0.605], ["Ga", 0.1661, 0.8297, 0.6068], ["Ga", 0.9961, 0.9941, 0.6051], ["Ga", 0.1672, 0.3299, 0.6044], ["Ga", 0.3326, 0.6625, 0.6067], ["Ga", 0.3317, 0.1619, 0.605], ["Ga", 0.4969, 0.4937, 0.6051], ["Ga", 0.6664, 0.83, 0.6042], ["Ga", 0.4985, 0.9964, 0.6059], ["Ga", 0.6661, 0.3297, 0.6059], ["Ga", 0.8346, 0.6624, 0.6054], ["Ga", 0.8297, 0.1574, 0.6044], ["N", 0.1675, 0.6644, 0.5923], ["N", 0.3312, 0.9953, 0.5917], ["N", 0.1639, 0.1614, 0.5916], ["N", 0.3326, 0.4976, 0.5915], ["N", 0.4981, 0.8286, 0.5918], ["N", 0.4982, 0.3288, 0.5914], ["N", 0.6656, 0.6611, 0.592], ["N", 0.8322, 0.9936, 0.5901], ["N", 0.665, 0.1626, 0.5919], ["N", 0.8328, 0.4963, 0.5913], ["N", 0.0005, 0.8298, 0.5919], ["N", 0.9986, 0.3297, 0.5919], ["Ga", 0.1672, 0.6668, 0.5498], ["Ga", 0.3329, 0.9991, 0.5496], ["Ga", 0.1663, 0.1658, 0.5494], ["Ga", 0.3335, 0.5003, 0.5494], ["Ga", 0.4995, 0.8327, 0.5496], ["Ga", 0.4999, 0.3328, 0.5494], ["Ga", 0.6667, 0.6659, 0.5496], ["Ga", 0.8334, 0.9992, 0.5487], ["Ga", 0.6662, 0.1662, 0.5496], ["Ga", 0.8332, 0.4995, 0.5494], ["Ga", 0.0004, 0.8329, 0.5496], ["Ga", 0.9998, 0.333, 0.5495], ["N", 0.0, 0.5, 0.5356], ["N", 0.1667, 0.8333, 0.5356], ["N", 0.0, 0.0, 0.5356], ["N", 0.1667, 0.3333, 0.5356], ["N", 0.3333, 0.6667, 0.5356], ["N", 0.3333, 0.1667, 0.5356], ["N", 0.5, 0.5, 0.5356], ["N", 0.6667, 0.8333, 0.5356], ["N", 0.5, 0.0, 0.5356], ["N", 0.6667, 0.3333, 0.5356], ["N", 0.8333, 0.6667, 0.5356], ["N", 0.8333, 0.1667, 0.5356], ["Ga", 0.0, 0.5, 0.4934], ["Ga", 0.1667, 0.8333, 0.4934], ["Ga", 0.0, 0.0, 0.4934], ["Ga", 0.1667, 0.3333, 0.4934], ["Ga", 0.3333, 0.6667, 0.4934], ["Ga", 0.3333, 0.1667, 0.4934], ["Ga", 0.5, 0.5, 0.4934], ["Ga", 0.6667, 0.8333, 0.4934], ["Ga", 0.5, 0.0, 0.4934], ["Ga", 0.6667, 0.3333, 0.4934], ["Ga", 0.8333, 0.6667, 0.4934], ["Ga", 0.8333, 0.1667, 0.4934], ["N", 0.1667, 0.6667, 0.4795], ["N", 0.3333, 1.0, 0.4795], ["N", 0.1667, 0.1667, 0.4795], ["N", 0.3333, 0.5, 0.4795], ["N", 0.5, 0.8333, 0.4795], ["N", 0.5, 0.3333, 0.4795], ["N", 0.6667, 0.6667, 0.4795], ["N", 0.8333, 1.0, 0.4795], ["N", 0.6667, 0.1667, 0.4795], ["N", 0.8333, 0.5, 0.4795], ["N", 0.0, 0.8333, 0.4795], ["N", 1.0, 0.3333, 0.4795], ["Ga", 0.1667, 0.6667, 0.4373], ["Ga", 0.3333, 1.0, 0.4373], ["Ga", 0.1667, 0.1667, 0.4373], ["Ga", 0.3333, 0.5, 0.4373], ["Ga", 0.5, 0.8333, 0.4373], ["Ga", 0.5, 0.3333, 0.4373], ["Ga", 0.6667, 0.6667, 0.4373], ["Ga", 0.8333, 1.0, 0.4373], ["Ga", 0.6667, 0.1667, 0.4373], ["Ga", 0.8333, 0.5, 0.4373], ["Ga", 0.0, 0.8333, 0.4373], ["Ga", 1.0, 0.3333, 0.4373], ["N", 0.0, 0.5, 0.4235], ["N", 0.1667, 0.8333, 0.4235], ["N", 0.0, 0.0, 0.4235], ["N", 0.1667, 0.3333, 0.4235], ["N", 0.3333, 0.6667, 0.4235], ["N", 0.3333, 0.1667, 0.4235], ["N", 0.5, 0.5, 0.4235], ["N", 0.6667, 0.8333, 0.4235], ["N", 0.5, 0.0, 0.4235], ["N", 0.6667, 0.3333, 0.4235], ["N", 0.8333, 0.6667, 0.4235], ["N", 0.8333, 0.1667, 0.4235], ["Ga", 0.0, 0.5, 0.3813], ["Ga", 0.1667, 0.8333, 0.3813], ["Ga", 0.0, 0.0, 0.3813], ["Ga", 0.1667, 0.3333, 0.3813], ["Ga", 0.3333, 0.6667, 0.3813], ["Ga", 0.3333, 0.1667, 0.3813], ["Ga", 0.5, 0.5, 0.3813], ["Ga", 0.6667, 0.8333, 0.3813], ["Ga", 0.5, 0.0, 0.3813], ["Ga", 0.6667, 0.3333, 0.3813], ["Ga", 0.8333, 0.6667, 0.3813], ["Ga", 0.8333, 0.1667, 0.3813], ["N", 0.1667, 0.6667, 0.3675], ["N", 0.3333, 1.0, 0.3675], ["N", 0.1667, 0.1667, 0.3675], ["N", 0.3333, 0.5, 0.3675], ["N", 0.5, 0.8333, 0.3675], ["N", 0.5, 0.3333, 0.3675], ["N", 0.6667, 0.6667, 0.3675], ["N", 0.8333, 1.0, 0.3675], ["N", 0.6667, 0.1667, 0.3675], ["N", 0.8333, 0.5, 0.3675], ["N", 0.0, 0.8333, 0.3675], ["N", 1.0, 0.3333, 0.3675], ["H", 0.3333, 1.0, 0.3454], ["H", 0.1667, 0.1667, 0.3454], ["H", 0.3333, 0.5, 0.3454], ["H", 0.5, 0.8333, 0.3454], ["H", 0.6667, 0.6667, 0.3454], ["H", 0.6667, 0.1667, 0.3454], ["H", 0.8333, 0.5, 0.3454], ["H", 0.0, 0.8333, 0.3454], ["H", 1.0, 0.3333, 0.3454], ["Ga", 0.0056, 0.5042, 0.9993], ["Ga", 0.1714, 0.8387, 0.9993], ["Ga", 0.0048, 0.0048, 0.0008], ["Ga", 0.173, 0.3415, 0.0001], ["Ga", 0.3385, 0.6721, 0.999], ["Ga", 0.3378, 0.1711, 0.001], ["Ga", 0.5053, 0.5079, 0.0006], ["Ga", 0.6719, 0.84, 0.0013], ["Ga", 0.5011, 0.0054, 0.9995], ["Ga", 0.6733, 0.3379, 0.0005], ["Ga", 0.8396, 0.6717, 0.0013], ["Ga", 0.842, 0.1756, 0.9999], ["N", 0.1707, 0.6716, 0.0131], ["N", 0.3357, 0.0036, 0.0139], ["N", 0.172, 0.1737, 0.014], ["N", 0.3388, 0.5065, 0.014], ["N", 0.503, 0.839, 0.0135], ["N", 0.5053, 0.3394, 0.0136], ["N", 0.6728, 0.6727, 0.0141], ["N", 0.8392, 0.0072, 0.0141], ["N", 0.6707, 0.17, 0.0135], ["N", 0.8396, 0.5047, 0.014], ["N", 0.0054, 0.8374, 0.0142], ["N", 0.0062, 0.34, 0.014], ["Ga", 0.1672, 0.6672, 0.0555], ["Ga", 0.3335, 0.0, 0.0561], ["Ga", 0.1674, 0.1678, 0.0561], ["Ga", 0.3339, 0.5009, 0.056], ["Ga", 0.4999, 0.8339, 0.0558], ["Ga", 0.5008, 0.3342, 0.056], ["Ga", 0.6675, 0.6673, 0.0563], ["Ga", 0.8344, 0.0012, 0.0561], ["Ga", 0.6671, 0.1668, 0.0558], ["Ga", 0.8345, 0.5005, 0.0561], ["Ga", 0.0012, 0.8339, 0.0562], ["Ga", 0.0008, 0.3343, 0.056], ["N", 0.0, 0.5, 0.0699], ["N", 0.1667, 0.8333, 0.0699], ["N", 0.0, 0.0, 0.0699], ["N", 0.1667, 0.3333, 0.0699], ["N", 0.3333, 0.6667, 0.0699], ["N", 0.3333, 0.1667, 0.0699], ["N", 0.5, 0.5, 0.0699], ["N", 0.6667, 0.8333, 0.0699], ["N", 0.5, 0.0, 0.0699], ["N", 0.6667, 0.3333, 0.0699], ["N", 0.8333, 0.6667, 0.0699], ["N", 0.8333, 0.1667, 0.0699], ["Ga", 0.0, 0.5, 0.1121], ["Ga", 0.1667, 0.8333, 0.1121], ["Ga", 0.0, 0.0, 0.1121], ["Ga", 0.1667, 0.3333, 0.1121], ["Ga", 0.3333, 0.6667, 0.1121], ["Ga", 0.3333, 0.1667, 0.1121], ["Ga", 0.5, 0.5, 0.1121], ["Ga", 0.6667, 0.8333, 0.1121], ["Ga", 0.5, 0.0, 0.1121], ["Ga", 0.6667, 0.3333, 0.1121], ["Ga", 0.8333, 0.6667, 0.1121], ["Ga", 0.8333, 0.1667, 0.1121], ["N", 0.1667, 0.6667, 0.1259], ["N", 0.3333, 1.0, 0.1259], ["N", 0.1667, 0.1667, 0.1259], ["N", 0.3333, 0.5, 0.1259], ["N", 0.5, 0.8333, 0.1259], ["N", 0.5, 0.3333, 0.1259], ["N", 0.6667, 0.6667, 0.1259], ["N", 0.8333, 1.0, 0.1259], ["N", 0.6667, 0.1667, 0.1259], ["N", 0.8333, 0.5, 0.1259], ["N", 0.0, 0.8333, 0.1259], ["N", 1.0, 0.3333, 0.1259], ["Ga", 0.1667, 0.6667, 0.1681], ["Ga", 0.3333, 1.0, 0.1681], ["Ga", 0.1667, 0.1667, 0.1681], ["Ga", 0.3333, 0.5, 0.1681], ["Ga", 0.5, 0.8333, 0.1681], ["Ga", 0.5, 0.3333, 0.1681], ["Ga", 0.6667, 0.6667, 0.1681], ["Ga", 0.8333, 1.0, 0.1681], ["Ga", 0.6667, 0.1667, 0.1681], ["Ga", 0.8333, 0.5, 0.1681], ["Ga", 0.0, 0.8333, 0.1681], ["Ga", 1.0, 0.3333, 0.1681], ["N", 0.0, 0.5, 0.1819], ["N", 0.1667, 0.8333, 0.1819], ["N", 0.0, 0.0, 0.1819], ["N", 0.1667, 0.3333, 0.1819], ["N", 0.3333, 0.6667, 0.1819], ["N", 0.3333, 0.1667, 0.1819], ["N", 0.5, 0.5, 0.1819], ["N", 0.6667, 0.8333, 0.1819], ["N", 0.5, 0.0, 0.1819], ["N", 0.6667, 0.3333, 0.1819], ["N", 0.8333, 0.6667, 0.1819], ["N", 0.8333, 0.1667, 0.1819], ["Ga", 0.0, 0.5, 0.2242], ["Ga", 0.1667, 0.8333, 0.2242], ["Ga", 0.0, 0.0, 0.2242], ["Ga", 0.1667, 0.3333, 0.2242], ["Ga", 0.3333, 0.6667, 0.2242], ["Ga", 0.3333, 0.1667, 0.2242], ["Ga", 0.5, 0.5, 0.2242], ["Ga", 0.6667, 0.8333, 0.2242], ["Ga", 0.5, 0.0, 0.2242], ["Ga", 0.6667, 0.3333, 0.2242], ["Ga", 0.8333, 0.6667, 0.2242], ["Ga", 0.8333, 0.1667, 0.2242], ["N", 0.1667, 0.6667, 0.238], ["N", 0.3333, 1.0, 0.238], ["N", 0.1667, 0.1667, 0.238], ["N", 0.3333, 0.5, 0.238], ["N", 0.5, 0.8333, 0.238], ["N", 0.5, 0.3333, 0.238], ["N", 0.6667, 0.6667, 0.238], ["N", 0.8333, 1.0, 0.238], ["N", 0.6667, 0.1667, 0.238], ["N", 0.8333, 0.5, 0.238], ["N", 0.0, 0.8333, 0.238], ["N", 1.0, 0.3333, 0.238], ["H", 0.3333, 1.0, 0.26], ["H", 0.1667, 0.1667, 0.26], ["H", 0.3333, 0.5, 0.26], ["H", 0.5, 0.8333, 0.26], ["H", 0.6667, 0.6667, 0.26], ["H", 0.6667, 0.1667, 0.26], ["H", 0.8333, 0.5, 0.26], ["H", 0.0, 0.8333, 0.26], ["H", 1.0, 0.3333, 0.26], ["O", 0.8549, 0.0537, 0.8627], ["O", 0.9993, 0.4942, 0.6454], ["Sc", 0.3786, 0.3738, 0.8263], ["O", 0.8056, 0.5243, 0.7904], ["O", 0.9934, 0.4491, 0.8296], ["Sc", 0.0808, 0.3081, 0.7338], ["Sc", 0.0999, 0.0408, 0.7769], ["O", 0.5133, 0.434, 0.8625], ["O", 0.1642, 0.0011, 0.692], ["O", 0.6641, 0.4938, 0.6895], ["Sc", 0.6865, 0.6995, 0.9375], ["O", 0.561, 0.3155, 0.8099], ["O", 0.513, 0.5395, 0.8024], ["O", 0.1608, 0.0138, 0.9128], ["Sc", 0.1564, 0.1527, 0.6686], ["Sc", 0.2083, 0.5941, 0.8177], ["Al", 0.339, 0.8286, 0.8711], ["Sc", 0.3081, 0.8452, 0.7738], ["O", 0.8469, 0.186, 0.9598], ["O", 0.516, 0.6714, 0.6919], ["O", 0.8474, 0.1364, 0.6429], ["O", 0.6863, 0.5222, 0.9145], ["O", 0.8509, 0.846, 0.9107], ["O", 0.3505, 0.1775, 0.9606], ["O", 0.0381, 0.1862, 0.9126], ["O", 0.3614, 0.971, 0.8492], ["Sc", 0.825, 0.4758, 0.6733], ["O", 0.9483, 0.8523, 0.796], ["Sc", 0.5588, 0.0053, 0.8307], ["O", 0.3182, 0.3118, 0.6927], ["Sc", 0.5575, 0.7318, 0.7853], ["O", 0.8692, 0.1705, 0.7395], ["Sc", 0.6671, 0.6496, 0.6663], ["O", 0.8537, 0.5603, 0.8513], ["Sc", 0.3333, 0.49, 0.6735], ["O", 0.9853, 0.9843, 0.6458], ["Sc", 0.0199, 0.3054, 0.8041], ["O", 0.6841, 0.3609, 0.9608], ["O", 0.261, 0.1494, 0.8058], ["Sc", 0.0059, 0.5286, 0.8726], ["O", 0.3539, 0.3562, 0.9166], ["Sc", 0.184, 0.6793, 0.9343], ["O", 0.2, 0.6701, 0.8577], ["Sc", 0.1782, 0.1802, 0.9394], ["Sc", 0.1637, 0.655, 0.6745], ["Sc", 0.6147, 0.4818, 0.7746], ["O", 0.4761, 0.0077, 0.7916], ["O", 0.7981, 0.2302, 0.7963], ["O", 0.2635, 0.0046, 0.7583], ["O", 0.665, 0.3409, 0.6451], ["O", 0.9568, 0.097, 0.7954], ["Sc", 0.3565, 0.5342, 0.9314], ["O", 0.1794, 0.516, 0.9129], ["O", 0.3325, 0.6541, 0.6474], ["Sc", 0.5014, 0.8372, 0.6699], ["Sc", 0.7632, 0.3594, 0.8199], ["O", 0.0263, 0.9377, 0.8515], ["O", 0.4803, 0.9769, 0.6451], ["O", 0.0313, 0.0055, 0.9619], ["O", 0.6763, 0.8353, 0.6443], ["Sc", 0.5201, 0.3524, 0.9404], ["O", 0.1774, 0.3475, 0.9598], ["O", 0.4992, 0.844, 0.8594], ["O", 0.5164, 0.5248, 0.9603], ["O", 0.8213, 0.8292, 0.6898], ["Sc", 0.356, 0.0212, 0.9308], ["Sc", 0.7654, 0.0617, 0.7752], ["Al", 0.7924, 0.1671, 0.8782], ["Sc", 0.9507, 0.6841, 0.8106], ["O", 0.6926, 0.1856, 0.8506], ["O", 0.0038, 0.6504, 0.9108], ["O", 0.3258, 0.1564, 0.645], ["O", 0.8402, 0.3077, 0.6901], ["O", 0.7267, 0.7582, 0.8534], ["O", 0.3685, 0.7118, 0.7894], ["Sc", 0.4318, 0.1625, 0.7842], ["Sc", 0.6681, 0.7882, 0.7222], ["O", 0.8946, 0.3362, 0.8953], ["O", 0.4521, 0.1562, 0.6965], ["O", 0.8505, 0.6804, 0.9603], ["O", 0.1488, 0.1755, 0.7442], ["O", 0.677, 0.9144, 0.8097], ["Sc", 0.3169, 0.1666, 0.7251], ["Sc", 0.8443, 0.5165, 0.9374], ["O", 0.3202, 0.8489, 0.9081], ["O", 0.1013, 0.4065, 0.7689], ["O", 0.6798, 0.852, 0.9615], ["O", 0.6867, 0.0312, 0.9031], ["Sc", 0.7045, 0.585, 0.8713], ["O", 0.1733, 0.3282, 0.6448], ["Sc", 0.9968, 0.8192, 0.6739], ["O", 0.2702, 0.21, 0.8619], ["Sc", 0.9947, 0.321, 0.663], ["O", 0.1557, 0.4659, 0.6935], ["O", 0.6932, 0.9783, 0.6915], ["O", 0.9721, 0.1503, 0.6888], ["Al", 0.4056, 0.2958, 0.8861], ["O", 0.1796, 0.8437, 0.9585], ["O", 0.9956, 0.6528, 0.6914], ["Sc", 0.677, 0.0193, 0.9445], ["Sc", 0.2263, 0.0379, 0.8431], ["Sc", 0.0146, 0.3359, 0.9318], ["O", 0.473, 0.2993, 0.753], ["O", 0.628, 0.8878, 0.7525], ["Sc", 0.5037, 0.3199, 0.6706], ["O", 0.1601, 0.8225, 0.6472], ["O", 0.6408, 0.6556, 0.7536], ["O", 0.3301, 0.6637, 0.9594], ["O", 0.5412, 0.6847, 0.9094], ["Al", 0.8105, 0.1473, 0.7043], ["Sc", 0.8611, 0.9286, 0.8268], ["Sc", 0.652, 0.8447, 0.8816], ["O", 0.1447, 0.7346, 0.7989], ["Al", 0.8295, 0.9812, 0.6646], ["O", 0.3347, 0.8232, 0.6917], ["Sc", 0.3346, 0.9907, 0.6714], ["Sc", 0.016, 0.8503, 0.9362], ["O", 0.2227, 0.4161, 0.8232], ["Sc", 0.9941, 0.0214, 0.8877], ["O", 0.0045, 0.5029, 0.9587], ["O", 0.8385, 0.6612, 0.6456], ["O", 0.5042, 0.0173, 0.9592], ["O", 0.4688, 0.2045, 0.9077], ["O", 0.4904, 0.4899, 0.6457]]}, "structure_after_r2scan": {"lattice_angstrom": [[9.567, 5.524, 0.0], [-9.567, 5.524, 0.0], [0.0, 0.0, 46.342]], "sites_fractional": [["Ga", 0.9978, 0.4986, 0.605], ["Ga", 0.1648, 0.8303, 0.6068], ["Ga", 0.9948, 0.9944, 0.6052], ["Ga", 0.1661, 0.3304, 0.6045], ["Ga", 0.3314, 0.6629, 0.6066], ["Ga", 0.3306, 0.1623, 0.6051], ["Ga", 0.4958, 0.4943, 0.6053], ["Ga", 0.6653, 0.8306, 0.6042], ["Ga", 0.4973, 0.9971, 0.6059], ["Ga", 0.6649, 0.3303, 0.6059], ["Ga", 0.8332, 0.663, 0.6056], ["Ga", 0.8288, 0.1577, 0.6044], ["N", 0.1663, 0.6649, 0.5923], ["N", 0.3301, 0.9958, 0.5918], ["N", 0.1628, 0.1619, 0.5918], ["N", 0.3316, 0.498, 0.5916], ["N", 0.4971, 0.8293, 0.5919], ["N", 0.4972, 0.3294, 0.5916], ["N", 0.6645, 0.6616, 0.5921], ["N", 0.8312, 0.9939, 0.5901], ["N", 0.6642, 0.1633, 0.5919], ["N", 0.8317, 0.497, 0.5914], ["N", 0.9992, 0.8302, 0.5919], ["N", 0.9977, 0.3303, 0.5919], ["Ga", 0.1671, 0.667, 0.5499], ["Ga", 0.3328, 0.9992, 0.5498], ["Ga", 0.1662, 0.1659, 0.5495], ["Ga", 0.3334, 0.5003, 0.5495], ["Ga", 0.4993, 0.8328, 0.5497], ["Ga", 0.4998, 0.3329, 0.5496], ["Ga", 0.6666, 0.6659, 0.5497], ["Ga", 0.8334, 0.9993, 0.5488], ["Ga", 0.6661, 0.1663, 0.5497], ["Ga", 0.833, 0.4996, 0.5495], ["Ga", 0.0003, 0.833, 0.5498], ["Ga", 0.9997, 0.3331, 0.5496], ["N", 0.0, 0.5, 0.5356], ["N", 0.1667, 0.8333, 0.5356], ["N", 0.0, 0.0, 0.5356], ["N", 0.1667, 0.3333, 0.5356], ["N", 0.3333, 0.6667, 0.5356], ["N", 0.3333, 0.1667, 0.5356], ["N", 0.5, 0.5, 0.5356], ["N", 0.6667, 0.8333, 0.5356], ["N", 0.5, 0.0, 0.5356], ["N", 0.6667, 0.3333, 0.5356], ["N", 0.8333, 0.6667, 0.5356], ["N", 0.8333, 0.1667, 0.5356], ["Ga", 0.0, 0.5, 0.4934], ["Ga", 0.1667, 0.8333, 0.4934], ["Ga", 0.0, 0.0, 0.4934], ["Ga", 0.1667, 0.3333, 0.4934], ["Ga", 0.3333, 0.6667, 0.4934], ["Ga", 0.3333, 0.1667, 0.4934], ["Ga", 0.5, 0.5, 0.4934], ["Ga", 0.6667, 0.8333, 0.4934], ["Ga", 0.5, 0.0, 0.4934], ["Ga", 0.6667, 0.3333, 0.4934], ["Ga", 0.8333, 0.6667, 0.4934], ["Ga", 0.8333, 0.1667, 0.4934], ["N", 0.1667, 0.6667, 0.4795], ["N", 0.3333, 1.0, 0.4795], ["N", 0.1667, 0.1667, 0.4795], ["N", 0.3333, 0.5, 0.4795], ["N", 0.5, 0.8333, 0.4795], ["N", 0.5, 0.3333, 0.4795], ["N", 0.6667, 0.6667, 0.4795], ["N", 0.8333, 1.0, 0.4795], ["N", 0.6667, 0.1667, 0.4795], ["N", 0.8333, 0.5, 0.4795], ["N", 0.0, 0.8333, 0.4795], ["N", 1.0, 0.3333, 0.4795], ["Ga", 0.1667, 0.6667, 0.4373], ["Ga", 0.3333, 1.0, 0.4373], ["Ga", 0.1667, 0.1667, 0.4373], ["Ga", 0.3333, 0.5, 0.4373], ["Ga", 0.5, 0.8333, 0.4373], ["Ga", 0.5, 0.3333, 0.4373], ["Ga", 0.6667, 0.6667, 0.4373], ["Ga", 0.8333, 1.0, 0.4373], ["Ga", 0.6667, 0.1667, 0.4373], ["Ga", 0.8333, 0.5, 0.4373], ["Ga", 0.0, 0.8333, 0.4373], ["Ga", 1.0, 0.3333, 0.4373], ["N", 0.0, 0.5, 0.4235], ["N", 0.1667, 0.8333, 0.4235], ["N", 0.0, 0.0, 0.4235], ["N", 0.1667, 0.3333, 0.4235], ["N", 0.3333, 0.6667, 0.4235], ["N", 0.3333, 0.1667, 0.4235], ["N", 0.5, 0.5, 0.4235], ["N", 0.6667, 0.8333, 0.4235], ["N", 0.5, 0.0, 0.4235], ["N", 0.6667, 0.3333, 0.4235], ["N", 0.8333, 0.6667, 0.4235], ["N", 0.8333, 0.1667, 0.4235], ["Ga", 0.0, 0.5, 0.3813], ["Ga", 0.1667, 0.8333, 0.3813], ["Ga", 0.0, 0.0, 0.3813], ["Ga", 0.1667, 0.3333, 0.3813], ["Ga", 0.3333, 0.6667, 0.3813], ["Ga", 0.3333, 0.1667, 0.3813], ["Ga", 0.5, 0.5, 0.3813], ["Ga", 0.6667, 0.8333, 0.3813], ["Ga", 0.5, 0.0, 0.3813], ["Ga", 0.6667, 0.3333, 0.3813], ["Ga", 0.8333, 0.6667, 0.3813], ["Ga", 0.8333, 0.1667, 0.3813], ["N", 0.1667, 0.6667, 0.3675], ["N", 0.3333, 1.0, 0.3675], ["N", 0.1667, 0.1667, 0.3675], ["N", 0.3333, 0.5, 0.3675], ["N", 0.5, 0.8333, 0.3675], ["N", 0.5, 0.3333, 0.3675], ["N", 0.6667, 0.6667, 0.3675], ["N", 0.8333, 1.0, 0.3675], ["N", 0.6667, 0.1667, 0.3675], ["N", 0.8333, 0.5, 0.3675], ["N", 0.0, 0.8333, 0.3675], ["N", 1.0, 0.3333, 0.3675], ["H", 0.3333, 1.0, 0.3454], ["H", 0.1667, 0.1667, 0.3454], ["H", 0.3333, 0.5, 0.3454], ["H", 0.5, 0.8333, 0.3454], ["H", 0.6667, 0.6667, 0.3454], ["H", 0.6667, 0.1667, 0.3454], ["H", 0.8333, 0.5, 0.3454], ["H", 0.0, 0.8333, 0.3454], ["H", 1.0, 0.3333, 0.3454], ["Ga", 0.0032, 0.5029, 0.9992], ["Ga", 0.1692, 0.8372, 0.9991], ["Ga", 0.0025, 0.0026, 0.0009], ["Ga", 0.1705, 0.3402, 0.0002], ["Ga", 0.3364, 0.6707, 0.9989], ["Ga", 0.3363, 0.1701, 0.0008], ["Ga", 0.5031, 0.5064, 0.0001], ["Ga", 0.6698, 0.8389, 0.0009], ["Ga", 0.4993, 0.0044, 0.9993], ["Ga", 0.6705, 0.3366, 0.0001], ["Ga", 0.8374, 0.6706, 0.0009], ["Ga", 0.8396, 0.1744, 0.9998], ["N", 0.1689, 0.6703, 0.013], ["N", 0.334, 0.0025, 0.0138], ["N", 0.1701, 0.1723, 0.0139], ["N", 0.3372, 0.5054, 0.0139], ["N", 0.5013, 0.838, 0.0134], ["N", 0.5035, 0.3387, 0.0136], ["N", 0.6707, 0.6716, 0.0138], ["N", 0.8372, 0.0059, 0.014], ["N", 0.6688, 0.1694, 0.0135], ["N", 0.8373, 0.5036, 0.0137], ["N", 0.0034, 0.8356, 0.0142], ["N", 0.004, 0.3389, 0.014], ["Ga", 0.1669, 0.6671, 0.0553], ["Ga", 0.3333, 0.9999, 0.0559], ["Ga", 0.1672, 0.1677, 0.0559], ["Ga", 0.3338, 0.5008, 0.0558], ["Ga", 0.4996, 0.8338, 0.0556], ["Ga", 0.5006, 0.3342, 0.0558], ["Ga", 0.6672, 0.6672, 0.0561], ["Ga", 0.834, 0.0011, 0.056], ["Ga", 0.6668, 0.1667, 0.0557], ["Ga", 0.8342, 0.5004, 0.0559], ["Ga", 0.0009, 0.8335, 0.0561], ["Ga", 0.0005, 0.3341, 0.056], ["N", 0.0, 0.5, 0.0699], ["N", 0.1667, 0.8333, 0.0699], ["N", 0.0, 0.0, 0.0699], ["N", 0.1667, 0.3333, 0.0699], ["N", 0.3333, 0.6667, 0.0699], ["N", 0.3333, 0.1667, 0.0699], ["N", 0.5, 0.5, 0.0699], ["N", 0.6667, 0.8333, 0.0699], ["N", 0.5, 0.0, 0.0699], ["N", 0.6667, 0.3333, 0.0699], ["N", 0.8333, 0.6667, 0.0699], ["N", 0.8333, 0.1667, 0.0699], ["Ga", 0.0, 0.5, 0.1121], ["Ga", 0.1667, 0.8333, 0.1121], ["Ga", 0.0, 0.0, 0.1121], ["Ga", 0.1667, 0.3333, 0.1121], ["Ga", 0.3333, 0.6667, 0.1121], ["Ga", 0.3333, 0.1667, 0.1121], ["Ga", 0.5, 0.5, 0.1121], ["Ga", 0.6667, 0.8333, 0.1121], ["Ga", 0.5, 0.0, 0.1121], ["Ga", 0.6667, 0.3333, 0.1121], ["Ga", 0.8333, 0.6667, 0.1121], ["Ga", 0.8333, 0.1667, 0.1121], ["N", 0.1667, 0.6667, 0.1259], ["N", 0.3333, 1.0, 0.1259], ["N", 0.1667, 0.1667, 0.1259], ["N", 0.3333, 0.5, 0.1259], ["N", 0.5, 0.8333, 0.1259], ["N", 0.5, 0.3333, 0.1259], ["N", 0.6667, 0.6667, 0.1259], ["N", 0.8333, 1.0, 0.1259], ["N", 0.6667, 0.1667, 0.1259], ["N", 0.8333, 0.5, 0.1259], ["N", 0.0, 0.8333, 0.1259], ["N", 1.0, 0.3333, 0.1259], ["Ga", 0.1667, 0.6667, 0.1681], ["Ga", 0.3333, 1.0, 0.1681], ["Ga", 0.1667, 0.1667, 0.1681], ["Ga", 0.3333, 0.5, 0.1681], ["Ga", 0.5, 0.8333, 0.1681], ["Ga", 0.5, 0.3333, 0.1681], ["Ga", 0.6667, 0.6667, 0.1681], ["Ga", 0.8333, 1.0, 0.1681], ["Ga", 0.6667, 0.1667, 0.1681], ["Ga", 0.8333, 0.5, 0.1681], ["Ga", 0.0, 0.8333, 0.1681], ["Ga", 1.0, 0.3333, 0.1681], ["N", 0.0, 0.5, 0.1819], ["N", 0.1667, 0.8333, 0.1819], ["N", 0.0, 0.0, 0.1819], ["N", 0.1667, 0.3333, 0.1819], ["N", 0.3333, 0.6667, 0.1819], ["N", 0.3333, 0.1667, 0.1819], ["N", 0.5, 0.5, 0.1819], ["N", 0.6667, 0.8333, 0.1819], ["N", 0.5, 0.0, 0.1819], ["N", 0.6667, 0.3333, 0.1819], ["N", 0.8333, 0.6667, 0.1819], ["N", 0.8333, 0.1667, 0.1819], ["Ga", 0.0, 0.5, 0.2242], ["Ga", 0.1667, 0.8333, 0.2242], ["Ga", 0.0, 0.0, 0.2242], ["Ga", 0.1667, 0.3333, 0.2242], ["Ga", 0.3333, 0.6667, 0.2242], ["Ga", 0.3333, 0.1667, 0.2242], ["Ga", 0.5, 0.5, 0.2242], ["Ga", 0.6667, 0.8333, 0.2242], ["Ga", 0.5, 0.0, 0.2242], ["Ga", 0.6667, 0.3333, 0.2242], ["Ga", 0.8333, 0.6667, 0.2242], ["Ga", 0.8333, 0.1667, 0.2242], ["N", 0.1667, 0.6667, 0.238], ["N", 0.3333, 1.0, 0.238], ["N", 0.1667, 0.1667, 0.238], ["N", 0.3333, 0.5, 0.238], ["N", 0.5, 0.8333, 0.238], ["N", 0.5, 0.3333, 0.238], ["N", 0.6667, 0.6667, 0.238], ["N", 0.8333, 1.0, 0.238], ["N", 0.6667, 0.1667, 0.238], ["N", 0.8333, 0.5, 0.238], ["N", 0.0, 0.8333, 0.238], ["N", 1.0, 0.3333, 0.238], ["H", 0.3333, 1.0, 0.26], ["H", 0.1667, 0.1667, 0.26], ["H", 0.3333, 0.5, 0.26], ["H", 0.5, 0.8333, 0.26], ["H", 0.6667, 0.6667, 0.26], ["H", 0.6667, 0.1667, 0.26], ["H", 0.8333, 0.5, 0.26], ["H", 0.0, 0.8333, 0.26], ["H", 1.0, 0.3333, 0.26], ["O", 0.8548, 0.0537, 0.8622], ["O", 0.9964, 0.4946, 0.6453], ["Sc", 0.3629, 0.3736, 0.8254], ["O", 0.7974, 0.5345, 0.7925], ["O", 0.983, 0.4529, 0.8293], ["Sc", 0.0731, 0.3117, 0.7335], ["Sc", 0.0909, 0.0465, 0.7766], ["O", 0.4862, 0.4176, 0.8623], ["O", 0.1607, 0.0025, 0.692], ["O", 0.6612, 0.4946, 0.6895], ["Sc", 0.6835, 0.698, 0.9369], ["O", 0.5542, 0.3197, 0.8097], ["O", 0.496, 0.5375, 0.8019], ["O", 0.1565, 0.0103, 0.9136], ["Sc", 0.1531, 0.1541, 0.6687], ["Sc", 0.1955, 0.5959, 0.8181], ["Al", 0.3319, 0.8261, 0.8714], ["Sc", 0.294, 0.8487, 0.7749], ["O", 0.8423, 0.1838, 0.9598], ["O", 0.5119, 0.6719, 0.6919], ["O", 0.8457, 0.1369, 0.6429], ["O", 0.6797, 0.5176, 0.914], ["O", 0.8481, 0.8451, 0.91], ["O", 0.3465, 0.1758, 0.9607], ["O", 0.0321, 0.1808, 0.913], ["O", 0.3534, 0.9688, 0.8499], ["Sc", 0.8218, 0.4767, 0.6736], ["O", 0.9379, 0.8578, 0.7948], ["Sc", 0.5492, 0.0044, 0.8312], ["O", 0.3156, 0.3134, 0.6924], ["Sc", 0.5438, 0.7328, 0.785], ["O", 0.8617, 0.1701, 0.7396], ["Sc", 0.6646, 0.6511, 0.6665], ["O", 0.8363, 0.5526, 0.8528], ["Sc", 0.331, 0.4918, 0.6738], ["O", 0.9823, 0.9853, 0.6459], ["Sc", 0.0072, 0.3071, 0.8039], ["O", 0.6766, 0.3581, 0.9606], ["O", 0.2531, 0.1544, 0.8063], ["Sc", 0.9942, 0.5275, 0.873], ["O", 0.343, 0.3493, 0.9167], ["Sc", 0.1788, 0.6752, 0.9344], ["O", 0.1904, 0.6686, 0.8584], ["Sc", 0.17, 0.1743, 0.9404], ["Sc", 0.1605, 0.6559, 0.6744], ["Sc", 0.6071, 0.4849, 0.7752], ["O", 0.4646, 0.0097, 0.7922], ["O", 0.788, 0.2342, 0.7958], ["O", 0.2539, 0.0089, 0.7588], ["O", 0.6621, 0.3423, 0.645], ["O", 0.9465, 0.1002, 0.7955], ["Sc", 0.3518, 0.5303, 0.9311], ["O", 0.1747, 0.5119, 0.9133], ["O", 0.3298, 0.655, 0.6472], ["Sc", 0.4981, 0.8382, 0.6697], ["Sc", 0.7555, 0.3641, 0.8203], ["O", 0.0134, 0.9185, 0.85], ["O", 0.4775, 0.9786, 0.645], ["O", 0.0248, 0.9995, 0.9622], ["O", 0.6738, 0.8363, 0.6442], ["Sc", 0.5141, 0.349, 0.939], ["O", 0.1712, 0.3433, 0.9602], ["O", 0.4923, 0.8424, 0.8598], ["O", 0.5116, 0.5216, 0.9598], ["O", 0.8177, 0.8303, 0.69], ["Sc", 0.3486, 0.0167, 0.931], ["Sc", 0.7544, 0.064, 0.7752], ["Al", 0.789, 0.1649, 0.8779], ["Sc", 0.94, 0.6954, 0.8132], ["O", 0.6886, 0.1837, 0.8506], ["O", 0.998, 0.6472, 0.9112], ["O", 0.3228, 0.1572, 0.645], ["O", 0.8379, 0.3088, 0.6903], ["O", 0.7156, 0.7516, 0.8522], ["O", 0.3539, 0.7136, 0.7894], ["Sc", 0.4247, 0.1668, 0.7845], ["Sc", 0.6619, 0.79, 0.7225], ["O", 0.89, 0.3333, 0.8953], ["O", 0.4479, 0.1575, 0.6968], ["O", 0.8446, 0.6768, 0.96], ["O", 0.1433, 0.181, 0.7439], ["O", 0.666, 0.9156, 0.8096], ["Sc", 0.312, 0.1701, 0.7252], ["Sc", 0.8378, 0.512, 0.9372], ["O", 0.3136, 0.8447, 0.9084], ["O", 0.0903, 0.4083, 0.7687], ["O", 0.6754, 0.8492, 0.9611], ["O", 0.6842, 0.0291, 0.9028], ["Sc", 0.6812, 0.5736, 0.8709], ["O", 0.1704, 0.3295, 0.6449], ["Sc", 0.9937, 0.8207, 0.6741], ["O", 0.2337, 0.1818, 0.8647], ["Sc", 0.9916, 0.322, 0.663], ["O", 0.1522, 0.4673, 0.6934], ["O", 0.6902, 0.9789, 0.6913], ["O", 0.9682, 0.1515, 0.689], ["Al", 0.3804, 0.2788, 0.886], ["O", 0.1743, 0.84, 0.9585], ["O", 0.9928, 0.6539, 0.6913], ["Sc", 0.6735, 0.0174, 0.9442], ["Sc", 0.2134, 0.0263, 0.8414], ["Sc", 0.0096, 0.3315, 0.9316], ["O", 0.4669, 0.3029, 0.7531], ["O", 0.6172, 0.8882, 0.7524], ["Sc", 0.5004, 0.3209, 0.6706], ["O", 0.1567, 0.8238, 0.6471], ["O", 0.6315, 0.6575, 0.7539], ["O", 0.3258, 0.6596, 0.9595], ["O", 0.5388, 0.6793, 0.9083], ["Al", 0.8061, 0.1475, 0.7042], ["Sc", 0.8503, 0.929, 0.8262], ["Sc", 0.6486, 0.8425, 0.8812], ["O", 0.1357, 0.747, 0.8016], ["Al", 0.8263, 0.9819, 0.6647], ["O", 0.3316, 0.8242, 0.6913], ["Sc", 0.3315, 0.9921, 0.6715], ["Sc", 0.0084, 0.8451, 0.9353], ["O", 0.2082, 0.416, 0.8235], ["Sc", 0.0034, 0.0266, 0.886], ["O", 0.9989, 0.5004, 0.9587], ["O", 0.8353, 0.6626, 0.6456], ["O", 0.5008, 0.015, 0.9591], ["O", 0.4564, 0.1978, 0.907], ["O", 0.4881, 0.4915, 0.6457]]}, "definitions": "The barrier for holes is the channel's valence edge less the insulator's, and that for electrons is the insulator's conduction edge less the channel's. By our own rule, the glass's valence edge passes over one filled level for every 20 anions, which in oxides usually puts it 0.2 to 0.7 eV under the highest, and with nitrogen can put it further. Its conduction edge passes over up to as many empty levels that are spread over fewer than ten atoms.", "run_times": ["r²SCAN and HSE06 on the channel's crystal (4 atoms): 11 s on 16 vCPUs (Intel Xeon).", "melt, quench and vibrations of the glass with PET-MAD, 6 runs (105 atoms): 1,690 to 1,758 s each on 4 vCPUs (AMD EPYC).", "r²SCAN relaxation of the glass in the DFT code, 6 runs (105 atoms): 90 to 302 s each on 16 vCPUs (AMD EPYC, Intel Xeon).", "levels of the glass in the DFT code, once with HSE06 and twice with dielectric-dependent PBE0, 6 runs (105 atoms): 228 to 776 s each on 16 vCPUs (AMD EPYC, Intel Xeon).", "melt and quench of the insulator on the channel with PET-MAD, 10 runs (292 atoms): 810 to 1,954 s each on 16 vCPUs (AMD EPYC, Intel Xeon).", "r²SCAN relaxation of the stack in the DFT code, 10 runs (382 atoms): 311 to 629 s each on 16 vCPUs (AMD EPYC, Intel Xeon)."]}